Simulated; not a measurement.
{"fragment": "CHCHCCHC", "formula": "C5H3", "face": "NiAl(100)", "about": "Part of a network of reactions for the thermal atomic layer deposition of NiAl on itself. The slab was cut from the crystal at rev-vdW-DF2's lattice (a = 2.881 Å), and is 8.6 Å thick, with its lowest 57% of atoms held and Al outermost. In rev-vdW-DF2 its surface energy is 26% above that of the lowest face that was tried, (110), at chemical potentials midway between those of the film's equilibria with its two neighbouring solids. In rev-vdW-DF2's tests of this slab with Cl, CO and an adatom, a finer k-mesh than the energies' moved an energy of adsorption by up to 0.02 eV (1.4%), a wider cell (where the site was the same) by 0.007 eV (0.4%), and more held layers by 0.03 eV (1.9%), where the percentages are of those energies' mean size.", "method": "Plane-wave PAW DFT. rev-vdW-DF2 made the structures and vibrations, from starts that learned potentials proposed, and r²SCAN+rVV10, optB88-vdW and RPBE are single points on those structures. optB88-vdW is close kin to rev-vdW-DF2, so their agreement shows little, and RPBE has no dispersion, so it binds large fragments too weakly. A star marks what is adsorbed. Each fragment is alone in its cell on a clean face, where a film that grows is crowded and rough. Energies are electronic, with no zero-point energy unless they say so. The slab is Al48Ni36, with its lowest 48 atoms held, in a cell of 1.00 nm² by 25 Å, with a dipole correction. Its k-mesh is 2×2 shifted for structures and 3×3 shifted for energies, which are extrapolated from a Gaussian smearing of 0.2 eV. Each energy had a search for lower electronic states. rev-vdW-DF2's also tested for a magnet, and the other methods have spin only where it found one. Free molecules and solids were relaxed in rev-vdW-DF2 too, in cells and meshes of their own, and each method has one cutoff for them and the slab. Atoms count as bonded within 1.22 times the sum of their covalent radii plus 0.1 Å, and hollows of different stacking aren't told apart. Wavenumbers are with the slab held still, so by the reduced mass the stretch of a bond to one of its atoms is too low, by up to about half where that atom is much the lighter.", "search": "The learned potential PET-MAD relaxed 112 starts, which were made by docking it at random sites. It then tried 96 changes to the lowest. Another learned potential relaxed 144 more starts. DFT relaxed 2 of the proposed structures.", "known_errors": ["Against 9 binding energies of H, O and small molecules on Ru, Rh and Ir, derived from measurements, the mean absolute error was 0.33 eV (29% of the mean size) in rev-vdW-DF2, 0.49 (43%) in r²SCAN+rVV10, 0.33 (29%) in optB88-vdW and 0.29 (25%) in RPBE. In rev-vdW-DF2, all of them were too strong. RPBE's error is mostly that of NH₃ and two alkanes, which it binds too weakly or not at all. In rev-vdW-DF2, 7 differences between them of over 0.2 eV (0.61 on average) were 25% off, and 100% had the right sign. So rev-vdW-DF2 missed our pass mark (0.2 eV and 25%, with differences under 50% off and 85% right in sign). Trends between faces are barely tested. No measured case had a halogen, a precursor or a large ligand, or was on Mo or a compound.", "A random 75 early fragments were searched again, about three times as hard and from another seed. In rev-vdW-DF2 that found a state over 0.1 eV lower (3% of a mean formation energy) in 6 of them, by at most 0.8 eV. The larger ones among them had had about 50 to 65 starts on PET-MAD, where later ones have 112."], "first_starts_that_became_something_else_on_PET-MAD": {"[CH][CH]1[C]2[CH][C]21*": 8, "cyclo[C(CHCH)CCH]*": 7, "cyclo[C(CHC)CHCH]*": 3, "CHCCCHC* + H*": 2, "others": 5}, "formation_energy_eV": {"reaction": "5 CH4(g) → CHCHCCHC* + 8.5 H2(g)", "rev-vdW-DF2": 5.13, "r²SCAN+rVV10": 5.8, "optB88-vdW": 4.96, "RPBE": 6.59, "range": "1.63 eV, 29% of their mean size (0.84 eV without RPBE)", "signs": "agree"}, "in_rev-vdW-DF2": {"bonded": "C to 2 Al (×3); C to 1 Al", "bonds_to_the_slab_Å": {"C1–Al(s)": [1.95, 2.01], "C2–Al(s)": [2.37], "C4–Al(s)": [2.02, 2.25], "C7–Al(s)": [2.04, 2.16]}, "own_bonds_Å": {"C1–C2": 1.41, "C2–H3": 1.11, "C2–C4": 1.44, "C4–C5": 1.42, "C5–H6": 1.1, "C5–C7": 1.41, "C7–H8": 1.1}, "bader_charge_e": -3.58, "bader_charges_e": {"C1": -1.43, "C2": -0.19, "H3": 0.03, "C4": -0.89, "C5": -0.05, "H6": 0.02, "C7": -1.08, "H8": 0.01}, "work_function_eV": {"clean": 4.22, "with_it": 4.05}, "largest_move_of_a_slab_atom_Å": 0.2, "wavenumbers_cm-1": "139 181 273 314 329 342 367 426 466 596 642 762 801 893 1022 1150 1166 1219 1231 1342 1391 2907 2938 2986", "poses_and_their_eV_above_it_on_the_structures_mesh": [["C to 2 Al (×3); C to 1 Al", 0.0], ["C to 2 Al (×3); C to 1 Al", 0.02]], "structure_Å": "C1 0.00 0.00 1.22; C2 1.13 -0.43 1.94; H3 1.57 0.24 2.70; C4 1.82 -1.64 1.60; C5 3.02 -2.05 2.23; H6 3.29 -1.56 3.18; C7 3.93 -2.97 1.66; H8 4.74 -3.30 2.33; Al(s) -1.39 -0.88 0.07; Al(s) 0.04 1.56 0.05; Al(s) 2.42 -0.22 -0.03; Al(s) 0.98 -2.55 0.00; Al(s) 3.41 -4.13 0.07; Al(s) 4.89 -1.89 0.06"}, "run_times": ["a search for a fragment's poses with the learned potential PET-MAD (92 atoms): 522 s on 16 vCPUs (Intel Xeon).", "relaxations with a learned potential, and not DFT (92 atoms): 21 s on one shared H100.", "rev-vdW-DF2 relaxation of a slab, 3 runs (84 to 92 atoms): 53 to 239 s each on 16 vCPUs (Intel Xeon).", "rev-vdW-DF2 single point on a slab, with a search for lower electronic states, 3 runs (84 to 92 atoms): 25 to 516 s each on 16 vCPUs (AMD EPYC, Intel Xeon).", "r²SCAN+rVV10 single point on a slab, with a search for lower electronic states, 2 runs (84 to 92 atoms): 167 to 214 s each on 16 vCPUs (Intel Xeon).", "optB88-vdW single point on a slab, with a search for lower electronic states, 2 runs (84 to 92 atoms): 37 to 64 s each on 16 vCPUs (AMD EPYC, Intel Xeon).", "RPBE single point on a slab, with a search for lower electronic states, 2 runs (84 to 92 atoms): 40 to 58 s each on 16 vCPUs (Intel Xeon).", "rev-vdW-DF2 force constants of an adsorbate by finite differences in the DFT code, 2 runs (92 atoms): 292 to 570 s each on 16 vCPUs (AMD EPYC, Intel Xeon)."]}